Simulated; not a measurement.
{"formula": "Zn2TeSe", "space_group": "I-42d", "property": "Seebeck coefficient against doping and temperature", "of": {"carriers": "holes"}, "method": {"name": "Boltzmann equation at a constant relaxation time, on r²SCAN's bands with spin–orbit coupling and without rVV10", "program": "The DFT code and BoltzTraP2 26.3.1"}, "notes": ["BoltzTraP2 interpolated the bands from 112 k-points that symmetry leaves distinct, and misses further points near the edges by about 1 meV.", "Each mass is that of one parabolic band with as many holes and the same conductivity or Seebeck coefficient.", "The values without an axis are for grains of all orientations side by side.", "While one sign of carrier conducts, the coefficient depends on how the relaxation time changes with energy, and not on its length. The second set of values has scattering in proportion to the density of states, which in doped crystals missed measurements by more, nearly always falling short, and sometimes had the wrong sign.", "The highest power factor is sought among the dopings of 10¹⁷ to 10²¹ per cm³ that give the coefficient the carriers' own sign, and leave the Fermi level within 0.5 eV of the gap.", "Doping only moves the Fermi level in the static crystal's bands, which is crude at 10²¹ per cm³. Phonon drag and polarons are left out, and whether the crystal can be so doped or so heated isn't calculated.", "The remaining notes are on the crystal's structure and ground state.", "The gap in r²SCAN+rVV10 is typically 20 to 30% too narrow, by our tests.", "With spin–orbit coupling a gap in r²SCAN+rVV10 is usually too narrow, so it needn't be nearer the real one than the gap without."], "caution": "Some of these results are doubtful; see the notes after them.", "structure": {"cell": {"a": 5.861, "c": 11.712}, "sites": [["Zn", "8d", 0.274, 0.25, 0.125], ["Te", "4a", 0, 0, 0], ["Se", "4b", 0, 0, 0.5]], "relaxed_in": "r²SCAN+rVV10", "starting_structure": "a calculated one from the Alexandria database"}, "values": {"net_doping_per_cm3": [1e+18, 1e+19, 1e+20, 1e+21], "seebeck_coefficient_microvolt_per_K": {"300 K": [461, 274, 120, 37], "600 K": [579, 383, 200, 73], "900 K": [644, 447, 257, 106]}, "seebeck_coefficient_with_scattering_by_density_of_states_microvolt_per_K": {"300 K": [346, 173, 71, 12], "600 K": [485, 293, 131, 28], "900 K": [557, 361, 179, 47]}, "seebeck_coefficient_by_axis_microvolt_per_K": {"a": {"300 K": [474, 284, 121, 37], "600 K": [582, 385, 200, 73], "900 K": [645, 447, 256, 104]}, "c": {"300 K": [441, 258, 120, 38], "600 K": [574, 378, 200, 75], "900 K": [644, 447, 258, 110]}}, "conductivity_over_relaxation_time_1e18_per_ohm_m_s": {"300 K": [0.047, 0.46, 4.3, 35], "600 K": [0.042, 0.42, 4.1, 34], "900 K": [0.039, 0.39, 3.8, 33]}, "conductivity_over_relaxation_time_by_axis_1e18_per_ohm_m_s": {"a": {"300 K": [0.043, 0.43, 4.3, 34], "600 K": [0.041, 0.41, 4.0, 33], "900 K": [0.038, 0.38, 3.8, 32]}, "c": {"300 K": [0.054, 0.51, 4.3, 36], "600 K": [0.044, 0.44, 4.1, 35], "900 K": [0.04, 0.4, 3.9, 34]}}, "undoped_seebeck_coefficient_microvolt_per_K": {"900 K": -612}, "undoped_seebeck_coefficient_with_scattering_by_density_of_states_microvolt_per_K": {"900 K": -907}, "undoped_seebeck_coefficient_by_axis_microvolt_per_K": {"a": {"900 K": -616}, "c": {"900 K": -603}}, "undoped_conductivity_over_relaxation_time_1e18_per_ohm_m_s": {"900 K": 0.00017}, "undoped_conductivity_over_relaxation_time_by_axis_1e18_per_ohm_m_s": {"a": {"900 K": 0.00017}, "c": {"900 K": 0.00017}}, "undoped_carriers_of_each_sign_per_cm3": {"900 K": 740000000000000.0}, "fermi_level_below_the_valence_band_top_eV": {"300 K": [-0.06, 0.0, 0.1, 0.33], "600 K": [-0.2, -0.08, 0.06, 0.32], "900 K": [-0.36, -0.18, 0.01, 0.3]}, "conductivity_mass_in_electron_masses": {"300 K": [0.6, 0.62, 0.66, 0.81], "600 K": [0.67, 0.67, 0.69, 0.83], "900 K": [0.72, 0.72, 0.74, 0.86]}, "seebeck_mass_in_electron_masses": {"300 K": [0.78, 0.83, 0.98, 1.2], "600 K": [0.97, 0.98, 1.0, 1.3], "900 K": [1.1, 1.1, 1.1, 1.3]}, "highest_power_factor_over_relaxation_time_1e10_W_per_m_K2_s": {"300 K": 6.2, "600 K": 19, "900 K": 37}, "doping_at_that_power_factor_per_cm3": {"300 K": 1e+20, "600 K": 4e+20, "900 K": 9e+20}, "seebeck_coefficient_at_that_power_factor_microvolt_per_K": {"300 K": 112, "600 K": 111, "900 K": 114}, "gap_of_these_bands_eV": 1.62}, "ground_state": {"method": "r²SCAN+rVV10", "program": "dft", "energy_above_hull_meV_per_atom": 14, "magnetic_order": "none"}, "notes_on_the_results": {"notes": ["The bands have a gap of 1.62 eV, against a gap of 1.80 eV without spin–orbit coupling.", "Within 0.3 eV of their top, the valence bands have maxima at Γ (one valley) and at Γ (one valley, 0.05 eV lower).", "The undoped values hang on the gap, and the coefficient above all on the assumption that electrons and holes have the same relaxation time. At 900 K they hold only for a perfect crystal, since a real one's defects can outnumber so few carriers. At 900 K the coefficient can be tens of μV/K off, since the sums count no state over 18 kT from the Fermi level. At 300 and 600 K the gap is too wide for the sums to give them.", "The remaining notes are on the crystal's structure and ground state.", "Learned potentials relaxed some other structures of this formula and put them higher, and DFT didn't calculate them, so one may still be lower."], "on_the_method": {"known_error": "In our only tests with gaps over 1 eV in r²SCAN, on three oxides and TiCoSb, whose gaps reach 2.2 eV, it fell short of all 14 measured coefficients, typically by a third."}}, "run_times": {"this_property": ["r²SCAN single point, 2 runs (8 atoms): 8 s (75 k-points) and 12 s (200 k-points) on 4 vCPUs (AMD EPYC).", "r²SCAN single point with band energies, 2 runs (8 atoms, 75 k-points): 9 s (bands at 13 k-points) and 35 s (bands at 49 k-points) on 4 vCPUs.", "r²SCAN+SOC single point with band energies, 4 runs (8 atoms, 75 k-points): from 13 s (bands at 19 k-points) to 20 s (bands at 34 k-points) on 16 vCPUs (AMD EPYC), summing to 73 s.", "BoltzTraP2, band interpolation and Boltzmann transport (8 atoms, 10 bands, 112 irreducible k-points): 8 s on 4 vCPUs (AMD EPYC).", "BoltzTraP2, band interpolation and search for valleys (8 atoms, 10 bands, 112 irreducible k-points): 9 s on 4 vCPUs (AMD EPYC).", "Together these used 25 vCPU-minutes."]}}